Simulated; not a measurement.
{"formula": "Sc2PuI6", "space_group": "C2/m", "property": "relaxed structure and formation energy", "method": {"name": "r²SCAN+rVV10", "program": "dft", "known_error": "On compounds of Pa to Cm in our tests, with or without rVV10, it missed over 50 measured formation enthalpies by 0.07 to 0.08 eV per atom and 147 volumes by 2.2% on average."}, "notes": ["A learned potential took the relaxation's first steps, and DFT finished it. No distortion of lower symmetry was looked for, except any that an order of spins or orbitals brings, so the crystal may be unstable against one.", "The values with spin–orbit coupling rest on a further run, with no atom moved and the spins started along c. All the others leave it out. With Pa to Cm we haven't tested the coupling's effect on the formation energy against measurement, and it can differ much between functionals and between programs.", "The hull is built from a list of measured and predicted phases of these elements, in the same method. Most of those were relaxed by a learned potential and then loosely by DFT, which in a few left the potential's cell as it was.", "In our tests the cohesive energies of 22 transition metals missed by 0.4 eV per atom on average, and a compound carries its elements' errors in proportion.", "In our tests the cohesive energies of Th to Cm missed by up to 1 eV per atom.", "The density takes Pu's mass number as 244.", "A label such as I1 counts that element's sites, in the structure's order.", "Our list of phases has no other structure of this formula, so none was compared.", "A partly filled 5f shell has several states in r²SCAN, and a calculation can end in one that is up to 0.1 eV per atom above the lowest, with another gap and another ranking of the magnetic orders.", "The moments on plutonium are the spins alone, without the orbital moment, which opposes the spin and is usually as large or larger. The real moments on plutonium, and their order, may be quite different, or they may vanish. With five 5f electrons plutonium's real moment is about 1 μB at most, and with six it is zero, so a larger spin here doesn't mean a larger real moment.", "Plutonium has no stable isotope, so this crystal is radioactive.", "Its gap is called direct or indirect in the zone of the magnetic cell, which is twice as large as the crystal's primitive cell and folds its bands. r²SCAN puts the filled 5f levels of plutonium too high and the empty ones too low, so the real gap may be much wider than r²SCAN's, as it was by 1.5 to 2 eV in our tests of three dioxides.", "Its band edges weren't searched for again with spin–orbit coupling, so its gap with that may be too wide. Its two gaps alone don't show whether spin–orbit coupling has inverted the bands.", "r²SCAN+rVV10 can choose the wrong magnetic order, or give one to a crystal that really has none."], "caution": "Some of these results are doubtful; see the notes after them.", "values": {"formation_energy_eV_per_atom": -1.331, "energy_above_hull_meV_per_atom": 9, "cohesive_energy_eV_per_atom": 3.65, "band_gap_eV": 0.13, "gap_is_direct": true, "least_direct_gap_eV": 0.13, "density_g_per_cm3": 5.79, "volume_Å3_per_atom": 34.88, "magnetic_order": "antiferromagnetic", "kind_of_order_is_decided_in_this_method": false, "net_moment_μB_per_formula_unit": 0.0, "formation_energy_with_spin_orbit_eV_per_atom": -1.297, "band_gap_with_spin_orbit_eV": 0.19, "dimensions_of_bonding": 2, "is_polar": false, "nearest_neighbours_Å": {"Sc–I": 2.89, "Pu–I": 3.14}, "neighbours": {"Sc": "6 I at 2.89 to 3.11 Å and 2 Pu at 3.75 Å [ScI₆ octahedron, angles 82 to 109°]", "Pu": "6 I (4 at 3.14 and 2 at 3.15 Å) and 4 Sc at 3.75 Å [PuI₆ octahedron, angles 80 to 100°]", "I1": "2 Sc at 2.95 Å and 1 Pu at 3.15 Å", "I2": "3 Sc (2 at 2.98 and 1 at 3.11 Å)", "I3": "1 Sc at 2.89 Å and 2 Pu at 3.14 Å"}, "lowest_mixture_of_other_formulas": [{"formula": "Sc12I25", "space_group": "P-1", "share_of_atoms": 0.658, "formation_energy_eV_per_atom": -1.326, "structure_is_from": "the Materials Project"}, {"formula": "PuI2", "space_group": "I4/mmm", "share_of_atoms": 0.333, "formation_energy_eV_per_atom": -1.401, "structure_is_by_analogy": true}, {"formula": "Sc", "share_of_atoms": 0.009}], "energy_above_that_mixture_meV_per_atom": 9}, "structure": {"cell": {"a": 16.379, "b": 4.037, "c": 10.239, "beta": 111.97}, "sites": [["Sc", "4i", 0.3499, 0, 0.6972], ["Pu", "2a", 0, 0, 0], ["I", "4i", 0.0234, 0, 0.3201], ["I", "4i", 0.2939, 0, 0.3715], ["I", "4i", 0.3483, 0, 0.9786]], "relaxed_in": "r²SCAN+rVV10", "before_relaxation": {"source": "a calculated one from the Alexandria database", "space_group": "C2/m", "cell": {"a": 16.904, "b": 4.112, "c": 11.22, "beta": 116.12}, "sites": [["Sc", "4i", 0.3473, 0, 0.691], ["Pu", "2a", 0, 0, 0], ["I", "4i", 0.0234, 0, 0.2958], ["I", "4i", 0.296, 0, 0.3909], ["I", "4i", 0.3469, 0, 0.9494]]}}, "notes_on_the_results": {"notes": ["Through its 6 I, Sc shares edges with 4 Sc and 2 Pu. Through its 6 I, Pu shares edges with 4 Sc and 2 Pu.", "The strongest bonds, judged by their lengths, form layers, and the shortest contact between those is I–I at 3.96 Å.", "The formation energy is relative to hcp Sc (ferromagnetic in r²SCAN+rVV10, unlike the real metal; the moments lower that metal by about 40 meV per Sc atom), distorted δ-Pu (not its usual form, antiferromagnetic in r²SCAN+rVV10, unlike the real metal) and solid I₂.", "The magnetic order is undecided, since the lowest states are too close to rank with confidence."]}, "run_times": {"relaxation_and_ground_state": ["The learned potential PET-OMat, first guess at the structure, which DFT may not use (9 atoms): 10 s on 4 vCPUs (Intel Xeon).", "r²SCAN+rVV10 single point (9 atoms, 36 k-points, spin-polarised): 64 s on 4 vCPUs (AMD EPYC).", "r²SCAN+rVV10 single point, 26 runs (spin-polarised): from 14 s (9 atoms, 108 k-points, light settings) to 6.4 min (18 atoms, 60 k-points, light settings) on 16 vCPUs, summing to 35 min.", "r²SCAN+rVV10 relaxation, 4 runs (spin-polarised): from 59 s (9 atoms, 60 k-points, 2 steps) to 11 min (18 atoms, 144 k-points, 4 steps) on 16 vCPUs, summing to 20 min.", "r²SCAN+rVV10 single point with band energies, 3 runs (18 atoms, spin-polarised): from 1.8 min (24 k-points, bands at 9 k-points) to 3.6 min (144 k-points, bands at 90 k-points) on 16 vCPUs (Intel Xeon), summing to 7.5 min.", "r²SCAN+rVV10+SOC single point with band energies (18 atoms, 24 k-points, bands at 9 k-points): 12 min on 16 vCPUs (Intel Xeon).", "Together these used 20 vCPU-hours."]}}